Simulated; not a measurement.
{"formula": "Ba5InGa2", "space_group": "I4/mcm", "property": "Bader charges", "method": {"name": "r²SCAN, with Bader's analysis of the density", "program": "our DFT code", "known_error": "In our tests on over 100 crystals, our DFT code's and VASP's mean charges of an element differed by 0.01 e in the median, and by about 0.3 e at most, in perchlorates, where our DFT code's match a calculation with all the electrons."}, "notes": ["A Bader charge is not an oxidation state: in a salt it's usually smaller, and in an alloy it also counts how the atoms share the space.", "Our own script averages the atoms' charges, and gives any maximum of the density on a bond between two like atoms of a non-metal or metalloid to those atoms.", "Electrons between the atoms, as in an electride, count as an atom's unless the density has a maximum there."], "caution": "The crystal's structure or ground state is in some doubt; see the notes after the results.", "structure": {"cell": {"a": 8.832, "c": 17.444}, "sites": [["Ba", "4c", 0, 0, 0], ["Ba", "16l", 0.1823, 0.6823, 0.1405], ["In", "4a", 0, 0, 0.25], ["Ga", "8h", 0.4008, 0.9008, 0]], "relaxed_in": "r²SCAN", "starting_structure": "a calculated one from the Alexandria database"}, "values": {"mean_charges_e": {"Ba": 1.01, "In": -2.19, "Ga": -1.43}, "mean_basin_volumes_Å3": {"Ba": 37.1, "In": 69.5, "Ga": 42.5}}, "ground_state": {"method": "r²SCAN", "program": "our DFT code", "energy_above_hull_meV_per_atom": 16, "magnetic_order": "ferromagnetic"}, "notes_on_the_results": {"notes": ["The remaining notes are on the crystal's structure and ground state.", "DFT often gives a metal weak moments that the real one lacks, so this one's may not be real."]}, "run_times": {"this_property": ["Our DFT code, r²SCAN single point with Bader charges (16 atoms, 147 k-points, spin-polarised): 87 s on 16 vCPUs (AMD EPYC)."]}}